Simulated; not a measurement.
{"formula": "Li2MoSiN4", "space_group": "I-4", "property": "effective masses", "method": {"name": "r²SCAN without spin–orbit coupling or phonons, as the bare bands' conductivity masses, averaged over each edge's carriers at 300 K", "program": "Our DFT code and BoltzTraP2 26.3.1", "known_error": "In our tests against HSE06 with spin–orbit coupling, r²SCAN's mean masses were 8% off for the electrons of 12 semiconductors and 13% off for the holes of nine, which were mostly too light."}, "notes": ["A carrier's mass is the harmonic mean over directions.", "The distance to the next band is the least at one k-point, among the states within 0.1 eV of the edge.", "Coordinates of k are in the reciprocal axes of the conventional cell.", "The remaining notes are on the crystal's structure and ground state.", "The gap in r²SCAN is typically 20 to 30% too narrow, by our tests."], "values": {"electron_mass_mₑ": 1.0, "electron_masses_by_direction_mₑ": {"in the ab plane": 1.1, "along c": 0.8}, "electron_density_of_states_mass_mₑ": 0.99, "effective_density_of_conduction_states_at_300_K_per_cm3": 2.5e+19, "conduction_bottom_at": "zone-boundary point k = (0, 0, 1)", "distance_to_the_next_conduction_band_eV": 0.82, "hole_mass_mₑ": 2.1, "hole_masses_by_direction_mₑ": {"in the ab plane": 3.0, "along c": 1.3}, "hole_density_of_states_mass_mₑ": 7.4, "effective_density_of_valence_states_at_300_K_per_cm3": 5e+20, "valence_top_at": "near k = (0.02, 0.34, 1)", "distance_to_the_next_valence_band_eV": 0.26}, "structure": {"cell": {"a": 4.649, "c": 8.36}, "sites": [["Li", "2a", 0, 0, 0], ["Li", "2c", 0, 0.5, 0.25], ["Mo", "2b", 0, 0, 0.5], ["Si", "2d", 0, 0.5, 0.75], ["N", "8g", 0.1894, 0.2629, 0.6285]], "relaxed_in": "r²SCAN", "starting_structure": "a calculated one from the Alexandria database"}, "ground_state": {"method": "r²SCAN", "program": "our DFT code", "energy_above_hull_meV_per_atom": 70, "magnetic_order": "none"}, "repeats": [{"of": "a calculation of effective masses", "report": ["Carrier masses, on the structure that our DFT code relaxed, by BoltzTraP2 on VASP's bands in r²SCAN without spin–orbit coupling, whose gap is 2.32 eV. They are averaged over the carriers in all of a band edge's valleys at 300 K, with one relaxation time. Below, k is in the reciprocal axes of the conventional cell.", "Electrons, whose edge lies at the zone-boundary point k = (0, 0, 1): 1.15 mₑ in the ab plane and 0.80 along c, with a harmonic mean of 1.01. Their density-of-states mass, with all bands and valleys, is 0.99 mₑ. At the edge's own wavevector, the next band lies 0.88 eV higher. Among the states within 0.1 eV of the edge, that vertical distance falls to about 0.83 eV.", "Holes, whose edge lies at a point near k = (0.02, 0.34, 1): 3.00 mₑ in the ab plane and 1.30 along c, with a harmonic mean of 2.09. Their density-of-states mass, with all bands and valleys, is 7.36 mₑ. At the edge's own wavevector, the next band lies 0.60 eV lower. Among the states within 0.1 eV of the edge, that vertical distance falls to about 0.26 eV.", "Each run chooses its own uniform k-mesh, which here has 600 points, so part of any difference from another run may be the mesh's."], "run_times": {"this_calculation": ["BoltzTraP2, band interpolation and Boltzmann transport (8 atoms, 4 bands, 605 irreducible k-points): 9 s on 4 vCPUs (Intel Xeon)."]}}], "run_times": {"this_property": ["Our DFT code, r²SCAN single point with band energies, 4 runs (8 atoms, 5×5×5 k-mesh): from 5 s (bands at 1 k-point) to 19 s (bands at 277 k-points) on 4 vCPUs (Intel Xeon), summing to 49 s.", "Our DFT code, r²SCAN single point with band energies, 2 runs (8 atoms, 5×5×5 k-mesh, bands at 320 k-points): 3 to 4 s each on 16 vCPUs (AMD EPYC).", "BoltzTraP2, band interpolation and Boltzmann transport (8 atoms, 4 bands, 596 irreducible k-points): 13 s on 4 vCPUs (Intel Xeon).", "Together these used 6.0 vCPU-minutes."]}}